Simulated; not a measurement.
{"series": "Ions by the loss of Cl from SeClₙ, in the gas", "what_changes": "the number of Cl ligands, n", "about": "These values are gathered from the members' own records, and the series may have further members that aren't given here. A pair of members is compared in the methods that have both. The methods disagree on it if two put it in opposite orders, each by more than any stated margin, and it's otherwise too close to tell if one is within that margin. Signs are counted likewise. A percentage is null where the mean size is within the margin. Agreement between methods doesn't show that they're right.", "quantities": [{"quantity": "the threshold at 0 K of dissociative attachment, with the electron on what is lost, in eV", "methods_and_checks": ["A threshold is the least energy that an electron has to bring for the parts at rest, with no barrier or resonance calculated, and a negative one means that the step gives out energy. Single points in PySCF, in a triple-zeta basis with diffuse functions (quadruple zeta for CCSD(T)), on ωB97X-D3(BJ) structures, with a shared spin–orbit shift and, unless the value is vertical, zero-point energy. A member may never have been made. Each ion has the lowest form that any start reached. Other isomers weren't searched for, and may lie lower. Thresholds of attachment aren't checked against measurements."], "members": [{"member": "e⁻ + SeCl → Se + Cl⁻", "ωB97M-V": -0.86, "PBE0-D3(BJ)": -0.7, "r²SCAN-D4": -0.72, "B2GP-PLYP-D3(BJ)": -0.9, "CCSD(T)": -0.92}, {"member": "e⁻ + SeCl2 → SeCl + Cl⁻", "ωB97M-V": -1.13, "PBE0-D3(BJ)": -1.01, "r²SCAN-D4": -1.06, "B2GP-PLYP-D3(BJ)": -1.12, "CCSD(T)": -1.09}, {"member": "e⁻ + SeCl3 → SeCl2 + Cl⁻", "ωB97M-V": -2.57, "PBE0-D3(BJ)": -2.23, "r²SCAN-D4": -2.09, "B2GP-PLYP-D3(BJ)": -2.45, "CCSD(T)": -2.57}, {"member": "e⁻ + SeCl4 → SeCl3 + Cl⁻", "ωB97M-V": -1.74, "PBE0-D3(BJ)": -1.65, "r²SCAN-D4": -1.69, "B2GP-PLYP-D3(BJ)": -1.69, "CCSD(T)": -1.65}], "agreement": {"margin": 0.05, "all methods": {"on_each_member's_sign": {"agree": 4, "disagree": 0}, "on_each_pair's_order": {"agree": 6, "disagree": 0}}, "PBE0-D3(BJ) against ωB97M-V": {"on_each_member's_sign": {"agree": 4, "disagree": 0}, "on_each_pair's_order": {"agree": 6, "disagree": 0}, "mean_difference": 0.177, "mean_absolute_difference_as_percent_of_the_mean_size": 11.3, "mean_absolute_difference_in_changes_between_members_as_percent_of_their_mean_size": 13.8}, "r²SCAN-D4 against ωB97M-V": {"on_each_member's_sign": {"agree": 4, "disagree": 0}, "on_each_pair's_order": {"agree": 6, "disagree": 0}, "mean_difference": 0.185, "mean_absolute_difference_as_percent_of_the_mean_size": 11.7, "mean_absolute_difference_in_changes_between_members_as_percent_of_their_mean_size": 23.7}, "B2GP-PLYP-D3(BJ) against ωB97M-V": {"on_each_member's_sign": {"agree": 4, "disagree": 0}, "on_each_pair's_order": {"agree": 6, "disagree": 0}, "mean_difference": 0.035, "mean_absolute_difference_as_percent_of_the_mean_size": 3.5, "mean_absolute_difference_in_changes_between_members_as_percent_of_their_mean_size": 9.1}, "CCSD(T) against ωB97M-V": {"on_each_member's_sign": {"agree": 4, "disagree": 0}, "on_each_pair's_order": {"agree": 6, "disagree": 0}, "mean_difference": 0.0175, "mean_absolute_difference_as_percent_of_the_mean_size": 3.0, "mean_absolute_difference_in_changes_between_members_as_percent_of_their_mean_size": 8.5}}}, {"quantity": "the threshold at 0 K of dissociative ionisation, in eV", "methods_and_checks": ["A threshold is the least energy that an electron has to bring for the parts at rest, with no barrier or resonance calculated, and a negative one means that the step gives out energy. Single points in PySCF, in a triple-zeta basis with diffuse functions (quadruple zeta for CCSD(T)), on ωB97X-D3(BJ) structures, with a shared spin–orbit shift and, unless the value is vertical, zero-point energy. A member may never have been made. Each ion has the lowest form that any start reached. Other isomers weren't searched for, and may lie lower. The check that follows covers only the members that are marked as within it. On 16 measured thresholds of dissociative ionisation (of halomethanes, three hydrides and three carbonyls), ωB97M-V is off by a mean of 0.25 eV (2.1%), which passes the limit of 3% that was set beforehand, as do its trends."], "members": [{"member": "e⁻ + SeCl → Se⁺ + Cl + 2 e⁻", "ωB97M-V": 12.43, "PBE0-D3(BJ)": 12.54, "r²SCAN-D4": 12.63, "B2GP-PLYP-D3(BJ)": 12.24, "CCSD(T)": 12.19}, {"member": "e⁻ + SeCl2 → SeCl⁺ + Cl + 2 e⁻", "ωB97M-V": 11.79, "PBE0-D3(BJ)": 11.79, "r²SCAN-D4": 11.75, "B2GP-PLYP-D3(BJ)": 11.66, "CCSD(T)": 11.76}, {"member": "e⁻ + SeCl3 → SeCl2⁺ + Cl + 2 e⁻", "ωB97M-V": 10.25, "PBE0-D3(BJ)": 10.42, "r²SCAN-D4": 10.52, "B2GP-PLYP-D3(BJ)": 10.26, "CCSD(T)": 10.24}, {"member": "e⁻ + SeCl4 → SeCl3⁺ + Cl + 2 e⁻", "ωB97M-V": 9.87, "PBE0-D3(BJ)": 10.02, "r²SCAN-D4": 10.13, "B2GP-PLYP-D3(BJ)": 9.9, "CCSD(T)": 9.87}], "agreement": {"margin": 0.05, "all methods": {"on_each_member's_sign": {"agree": 4, "disagree": 0}, "on_each_pair's_order": {"agree": 6, "disagree": 0}}, "PBE0-D3(BJ) against ωB97M-V": {"on_each_member's_sign": {"agree": 4, "disagree": 0}, "on_each_pair's_order": {"agree": 6, "disagree": 0}, "mean_difference": 0.107, "mean_absolute_difference_as_percent_of_the_mean_size": 1.0, "mean_absolute_difference_in_changes_between_members_as_percent_of_their_mean_size": 6.0}, "r²SCAN-D4 against ωB97M-V": {"on_each_member's_sign": {"agree": 4, "disagree": 0}, "on_each_pair's_order": {"agree": 6, "disagree": 0}, "mean_difference": 0.173, "mean_absolute_difference_as_percent_of_the_mean_size": 1.7, "mean_absolute_difference_in_changes_between_members_as_percent_of_their_mean_size": 10.7}, "B2GP-PLYP-D3(BJ) against ωB97M-V": {"on_each_member's_sign": {"agree": 4, "disagree": 0}, "on_each_pair's_order": {"agree": 6, "disagree": 0}, "mean_difference": -0.07, "mean_absolute_difference_as_percent_of_the_mean_size": 0.8, "mean_absolute_difference_in_changes_between_members_as_percent_of_their_mean_size": 8.7}, "CCSD(T) against ωB97M-V": {"on_each_member's_sign": {"agree": 4, "disagree": 0}, "on_each_pair's_order": {"agree": 6, "disagree": 0}, "mean_difference": -0.07, "mean_absolute_difference_as_percent_of_the_mean_size": 0.6, "mean_absolute_difference_in_changes_between_members_as_percent_of_their_mean_size": 8.0}}}, {"quantity": "the threshold at 0 K of dissociative attachment, with the electron on what remains, in eV", "methods_and_checks": ["A threshold is the least energy that an electron has to bring for the parts at rest, with no barrier or resonance calculated, and a negative one means that the step gives out energy. Single points in PySCF, in a triple-zeta basis with diffuse functions (quadruple zeta for CCSD(T)), on ωB97X-D3(BJ) structures, with a shared spin–orbit shift and, unless the value is vertical, zero-point energy. A member may never have been made. Each ion has the lowest form that any start reached. Other isomers weren't searched for, and may lie lower. Thresholds of attachment aren't checked against measurements."], "members": [{"member": "e⁻ + SeCl → Se⁻ + Cl", "ωB97M-V": 0.74, "PBE0-D3(BJ)": 0.82, "r²SCAN-D4": 0.79, "B2GP-PLYP-D3(BJ)": 0.68, "CCSD(T)": 0.65}, {"member": "e⁻ + SeCl2 → SeCl⁻ + Cl", "ωB97M-V": 0.06, "PBE0-D3(BJ)": 0.17, "r²SCAN-D4": 0.18, "B2GP-PLYP-D3(BJ)": 0.02, "CCSD(T)": -0.01}, {"member": "e⁻ + SeCl3 → SeCl2⁻ + Cl", "ωB97M-V": -1.38, "PBE0-D3(BJ)": -1.18, "r²SCAN-D4": -1.12, "B2GP-PLYP-D3(BJ)": -1.4, "CCSD(T)": -1.42}, {"member": "e⁻ + SeCl4 → SeCl3⁻ + Cl", "ωB97M-V": -2.14, "PBE0-D3(BJ)": -1.94, "r²SCAN-D4": -1.87, "B2GP-PLYP-D3(BJ)": -2.13, "CCSD(T)": -2.14}], "agreement": {"margin": 0.05, "all methods": {"on_each_member's_sign": {"agree": 3, "disagree": 0, "too_close_to_tell": 1}, "on_each_pair's_order": {"agree": 6, "disagree": 0}}, "PBE0-D3(BJ) against ωB97M-V": {"on_each_member's_sign": {"agree": 4, "disagree": 0}, "on_each_pair's_order": {"agree": 6, "disagree": 0}, "mean_difference": 0.148, "mean_absolute_difference_as_percent_of_the_mean_size": 13.7, "mean_absolute_difference_in_changes_between_members_as_percent_of_their_mean_size": 4.5}, "r²SCAN-D4 against ωB97M-V": {"on_each_member's_sign": {"agree": 4, "disagree": 0}, "on_each_pair's_order": {"agree": 6, "disagree": 0}, "mean_difference": 0.175, "mean_absolute_difference_as_percent_of_the_mean_size": 16.2, "mean_absolute_difference_in_changes_between_members_as_percent_of_their_mean_size": 7.9}, "B2GP-PLYP-D3(BJ) against ωB97M-V": {"on_each_member's_sign": {"agree": 3, "disagree": 0, "too_close_to_tell": 1}, "on_each_pair's_order": {"agree": 6, "disagree": 0}, "mean_difference": -0.0275, "mean_absolute_difference_as_percent_of_the_mean_size": 3.0, "mean_absolute_difference_in_changes_between_members_as_percent_of_their_mean_size": 2.3}, "CCSD(T) against ωB97M-V": {"on_each_member's_sign": {"agree": 3, "disagree": 0, "too_close_to_tell": 1}, "on_each_pair's_order": {"agree": 6, "disagree": 0}, "mean_difference": -0.05, "mean_absolute_difference_as_percent_of_the_mean_size": 4.6, "mean_absolute_difference_in_changes_between_members_as_percent_of_their_mean_size": 3.0}}}]}